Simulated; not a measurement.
{"formula": "Na3LiTi2Si4O14·2H2O", "space_group": "C2/c", "property": "refractive index and optical absorption", "method": {"name": "r²SCAN by independent particles, moved to HSE06's gap, without excitons, local fields, phonons or spin–orbit coupling", "program": "dft", "known_error": "In our tests on 54 crystals with direct gaps over 1.2 eV, it missed the refractive index measured below the gap by 3% on average, while Abbe numbers were about a quarter too high, and absorption near the edge was often only half the measured."}, "notes": ["The onsets share the error of HSE06's gap. In our tests on 35 oxides of early transition metals to which it gave over 4 eV, HSE06's gap was always wider than the measured one, mostly an edge of absorption, by 1.0 eV on average.", "Coordinates of k are in the reciprocal axes of the conventional cell.", "The remaining notes are on the crystal's structure and ground state.", "In a wide-gap oxide of Ti, V, Nb, Ta, Mo or W, the gap in r²SCAN is typically 0 to 15% below the measured edge of absorption, by our tests."], "values": {"refractive_index_at_long_wavelengths": 1.7, "electronic_permittivity": 2.88, "refractive_index_at_589_nm": 1.72, "refractive_index_at_589_nm_by_polarisation": {"at 11° from a": 1.71, "along b": 1.72, "at 10° from c": 1.74}, "birefringence_at_long_wavelengths": 0.034, "birefringence_at_589_nm": 0.037, "abbe_number": 38, "onset_of_direct_absorption_at_1_per_μm_eV": 5.42, "onset_above_band_gap_eV": 0.01, "onset_of_direct_absorption_at_10_per_μm_eV": 5.43, "direct_absorption_at_589_nm_per_μm": 0, "efficiency_of_an_ideal_solar_cell_0.5_μm_thick_by_direct_absorption_percent": 0.0}, "structure": {"cell": {"a": 28.466, "b": 8.567, "c": 5.206, "beta": 90.83}, "sites": [["Na", "4e", 0, 0.1453, 0.25], ["Na", "8f", 0.1653, 0.3117, 0.6154], ["Li", "4e", 0, 0.5104, 0.25], ["Ti", "8f", 0.1645, 0.0944, 0.1253], ["H", "8f", 0.0445, 0.1796, 0.7568], ["H", "8f", 0.0775, 0.0916, 0.5708], ["Si", "8f", 0.092, 0.4012, 0.0403], ["Si", "8f", 0.2363, 0.4072, 0.2083], ["O", "8f", 0.0371, 0.3724, 0.0181], ["O", "8f", 0.0447, 0.1023, 0.6206], ["O", "8f", 0.1099, 0.471, 0.3214], ["O", "8f", 0.1248, 0.249, 0.9892], ["O", "8f", 0.1357, 0.0713, 0.4333], ["O", "8f", 0.207, 0.0847, 0.7895], ["O", "8f", 0.2133, 0.2384, 0.2446], ["O", "8f", 0.2152, 0.4864, 0.9439]], "relaxed_in": "r²SCAN", "starting_structure": "a measured one from the Crystallography Open Database"}, "ground_state": {"method": "r²SCAN", "program": "dft", "energy_above_hull_meV_per_atom": 0, "magnetic_order": "none"}, "notes_on_the_results": {"notes": ["Every transition is moved up by 1.30 eV, which makes the least direct gap 5.42 eV, as in HSE06. That is also its band gap, to within 0.02 eV.", "The transition across r²SCAN's least direct gap, at a point near k = (0.83, 0.04, −0.19), is weak: its Kane energy 2|p|²/m is 0.08 eV, as a mean over polarisations. Several states lie at each end, and the Kane energy is summed over those at one end. The first transition at that point whose mean Kane energy is 1 eV or more lies 0.60 eV higher. But absorption is strong just above that gap, so the transition across the least direct gap doesn't describe the edge.", "The polarisations' onsets lie close together: their spread, from where one reaches 1 per μm to where all do, is 0.01 eV.", "Up to 12 eV, the mean ε₂, smoothed by 0.1 eV, has peaks of 2.4 at 6.6 eV and 2.5 at 9.4 eV."]}, "run_times": {"this_property": ["HSE06 single point with band energies (60 atoms, 12 k-points, bands at 8 k-points): 73 s on 16 vCPUs (AMD EPYC).", "r²SCAN single point with independent-particle optics (60 atoms, 30 k-points, 340 bands, k·p interpolation between the k-points): 30 s on 16 vCPUs (AMD EPYC).", "r²SCAN single point with independent-particle optics (60 atoms, 30 k-points, 1 k-point for the optics, 113 empty bands): 23 s on 16 vCPUs (AMD EPYC).", "Together these used 34 vCPU-minutes."]}}